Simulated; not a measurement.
{"formula": "MgMn2Ge4O12", "space_group": "C2", "property": "magnetic ordering temperature, exchange couplings and magnons", "method": {"name": "r²SCAN+U (U = 1.7 eV on Mn) fit to collinear orders' energies, with a classical Monte Carlo", "program": "The DFT code and UppASD 6.0.2", "known_error": "On oxides and fluorides with a U it was mostly too low, and came within a quarter of the measured ordering temperature for 7 of 9 in our first test but only 1 of 11 in a second, where it gave 0.1 to 2 times the measured one, and it was far too high for a ferromagnetic iodide."}, "notes": ["These values belong to the calculated collinear order, which may well not be the real one, and another order would have others.", "The couplings are from the energies of collinear orders, with the relaxed crystal held. 15 runs were made, in cells of up to 38 atoms. The k-meshes have 24 to 45 points.", "The model leaves out anisotropy, which can hold a collinear order against a small gain.", "The Curie–Weiss temperature is much rougher than an ordering temperature, and can have the wrong sign where couplings compete.", "A coupling's neighbours are the number of such pairs that an atom of its first site has, on average.", "With the same couplings, quantum spins S would have mean-field and Curie–Weiss temperatures (S + 1)/S times as large as these classical ones.", "With a U the couplings and magnons may still be too strong. Classical spins order too low, which can hide that in the temperature.", "An element's sites are numbered as they come in the structure.", "The remaining notes are on the crystal's structure and ground state.", "In our tests on oxides, the gap in r²SCAN with a U missed measured ones by 0.5 eV on average, and was about as often too wide as too narrow.", "r²SCAN+U can choose the wrong magnetic order, or give one to a crystal that really has none."], "caution": "Some of these results are doubtful; see the notes after them.", "structure": {"cell": {"a": 9.841, "b": 8.628, "c": 5.644, "beta": 108.42}, "sites": [["Mg", "2a", 0, -0.0014, 0], ["Mn", "2a", 0, 0.3647, 0], ["Mn", "2b", 0, 0.1934, 0.5], ["Ge", "4c", 0.1993, 0.6846, 0.9763], ["Ge", "4c", 0.2041, 0.8681, 0.4884], ["O", "4c", 0.1106, 0.3543, 0.4105], ["O", "4c", 0.112, 0.185, 0.9217], ["O", "4c", 0.121, 0.0473, 0.4079], ["O", "4c", 0.1259, 0.7736, 0.6866], ["O", "4c", 0.1332, 0.8041, 0.1703], ["O", "4c", 0.1492, 0.4954, 0.9884]], "relaxed_in": "r²SCAN+U (U = 1.7 eV on Mn)", "starting_structure": "a calculated one from the Materials Project"}, "values": {"curie_temperature_K": null, "mean_field_temperature_K": null, "curie_weiss_temperature_K": 12, "model_keeps_the_order": false, "magnon_bandwidth_meV": null, "mean_spins_with_what_they_induce_μB": {"Mn1": 4.0, "Mn2": 4.0}, "chief_couplings": [{"pair": "Mn1–Mn2", "distance_Å": 3.19, "neighbours": 2, "J_meV": -0.23}, {"pair": "Mn1–Mn2", "distance_Å": 5.61, "neighbours": 2, "J_meV": 0.27}, {"pair": "Mn2–Mn2", "distance_Å": 5.64, "neighbours": 2, "J_meV": -0.26}, {"pair": "Mn2–Mn2", "distance_Å": 6.54, "neighbours": 4, "J_meV": 0.48}, {"pair": "Mn1–Mn1", "distance_Å": 6.54, "neighbours": 4, "J_meV": 1.14}]}, "ground_state": {"method": "r²SCAN+U", "program": "dft", "energy_above_hull_meV_per_atom": 65, "magnetic_order": "ferromagnetic", "kind_of_order_is_decided_in_this_method": false}, "notes_on_the_results": {"notes": ["They are fitted to E = −Σ J e·e over pairs of unit vectors, so a positive J favours parallel spins. There are 7 couplings, out to 7.0 Å, which take in those of longer bonds. Of the couplings, 2 are too small to tell from none, and taken as none. The fit misses the energies by 0.02 meV per spin, where those energies span 4.0 meV per spin. One of the orders lies 0.24 meV per spin below the calculated order.", "All of one atom's couplings add up to: Mn1 +4.61, Mn2 +1.46 meV.", "Cooled in UppASD, the model ends in a spiral or canted state, 0.23 meV per spin below this order. That gain is 13.2% of the cooled state's energy. In that state the Mn1–Mn2 pairs at 5.61 Å that are parallel in this order have a mean cosine of +0.06, and the Mn2–Mn2 pairs at 5.64 Å that are parallel in this order have a mean cosine of −0.99.", "In a classical Monte Carlo (UppASD) the cooled state orders at 5.4 K, against 18 K in mean field. Since that state isn't the collinear order that was calculated, neither of its temperatures is given as a value.", "The remaining notes are on the crystal's structure and ground state.", "The magnetic order is undecided, since the lowest states are too close to rank with confidence.", "The gap depends on the order: in r²SCAN+U and on the same k-points, another state, with opposed spins and no net moment, has a gap that is 0.07 eV wider."]}, "run_times": {"this_property": ["r²SCAN+U single point, 2 runs (19 atoms, 45 k-points, spin-polarised): 30 to 31 s each on 4 vCPUs (AMD EPYC).", "r²SCAN+U single point, 13 runs (38 atoms, spin-polarised): from 20 s (24 k-points) to 31 s (3×3×3 k-mesh) on 16 vCPUs, summing to 5.6 min.", "UppASD, classical Heisenberg Monte Carlo temperature scan with the model's ground state (2 spins and 9 couplings per cell, supercells of some thousands of spins): 97 s on 16 vCPUs (AMD EPYC).", "Together these used 2.0 vCPU-hours."]}}